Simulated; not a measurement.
{"formula": "RbRhIrSb2", "space_group": "I-4m2", "property": "Mössbauer parameters", "of": {"nucleus": "121Sb"}, "method": {"name": "r²SCAN+rVV10", "program": "dft", "known_error": "In our tests its isomer shifts missed 16 measured ones by 0.5 mm/s on average, and its quadrupole couplings missed 83 measured ones of various elements, three of them Sb's, by 10% in the median."}, "notes": ["The parameters are for atoms at rest. Velocities are for the γ ray of 37.13 keV. The coupling is eQVzz, for the ground level's tabulated quadrupole moment Q of −543 mb (Stone, IAEA, INDC(NDS)-0833, 2021).", "The isomer shift is against InSb, from the density at the nucleus by a straight line that is fitted to the measured shifts of 16 sites. In our tests that line put InSb itself at +0.47 mm/s, and not at zero. How well it ranks similar crystals hasn't been tested.", "Spin–orbit coupling is left out, which can move the gradients at and beside Ir and Sb. In our tests it moved some heavy elements' by next to nothing, and Bi's in Bi₂Se₃ by over half."], "values": {"sites": {"Sb": {"isomer_shift_mm_per_s": 0.65, "quadrupole_coupling_mm_per_s": 4.04, "Vzz_1e21_V_per_m2": -9.23, "asymmetry": 0.1, "Vzz_axis": "along c"}}}, "structure": {"cell": {"a": 4.163, "c": 14.911}, "sites": [["Rb", "2a", 0, 0, 0], ["Rh", "2c", 0, 0.5, 0.25], ["Ir", "2d", 0, 0.5, 0.75], ["Sb", "4e", 0, 0, 0.3527]], "relaxed_in": "r²SCAN+rVV10", "starting_structure": "a calculated one from the Open Quantum Materials Database"}, "ground_state": {"method": "r²SCAN+rVV10", "program": "dft", "energy_above_hull_meV_per_atom": 5, "magnetic_order": "none"}, "notes_on_the_results": {"notes": ["By Löwdin's projections, Sb's valence shell holds 1.68 s and 3.54 p electrons, of which the p orbital along the axis of Vzz holds 1.25 electrons, and the two across it 1.14 each on average. These counts move charge from anions to cations, so they compare only between sites with like neighbours, and to about 0.03 electron. In our tests an imbalance of under 0.2 electron followed the gradient poorly. In a few test crystals an s electron was worth about −19 mm/s of shift, and a p electron +1."]}, "run_times": {"this_property": ["r²SCAN+rVV10 single point with electric field gradients (5 atoms, 3,087 k-points): 10 s on 16 vCPUs (Intel Xeon).", "r²SCAN+rVV10 single point with electric field gradients (5 atoms, 1,728 k-points): 39 s on 4 vCPUs (Intel Xeon).", "r²SCAN+rVV10 single point (5 atoms, 800 k-points): 41 s on 4 vCPUs (Intel Xeon).", "Together these used 8.0 vCPU-minutes."]}}